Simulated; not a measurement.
{"formula": "CuPdScO4", "space_group": "Imma", "property": "refractive index and optical absorption", "method": {"name": "r²SCAN by independent particles, moved to HSE06's gap, without excitons, local fields, phonons or spin–orbit coupling", "program": "dft", "known_error": "In our tests on 54 crystals with direct gaps over 1.2 eV, it missed the refractive index measured below the gap by 3% on average, while Abbe numbers were about a quarter too high, and absorption near the edge was often only half the measured."}, "notes": ["The onsets share the error of HSE06's gap. We have no test on such crystals, and in our tests on nine compounds of Pd, Pt or Ir without moments, none an oxide, fluoride or chloride, HSE06 missed the measured gap by 0.3 eV on average, either way.", "Coordinates of k are in the reciprocal axes of the conventional cell.", "The remaining notes are on the crystal's structure and ground state.", "r²SCAN binds monovalent Cu in oxides too weakly against divalent Cu and the metal, by about 0.1 eV for each Cu atom in our test against measurement. So it makes Cu₂O unstable against CuO and Cu, though the real one is stable.", "r²SCAN puts Cu's and Ag's filled d levels too high, so such a compound's gap is typically 0.8 to 1.5 eV too narrow, and can close."], "caution": "Some of these results are doubtful; see the notes after them.", "structure": {"cell": {"a": 6.102, "b": 6.202, "c": 8.495}, "sites": [["Cu", "4e", 0, 0.25, 0.6237], ["Pd", "4c", 0.25, 0.25, 0.25], ["Sc", "4a", 0, 0, 0], ["O", "8h", 0, 0.0233, 0.2503], ["O", "8i", 0.229, 0.25, 0.0083]], "relaxed_in": "r²SCAN", "starting_structure": "a calculated one from the Alexandria database"}, "values": {"refractive_index_at_long_wavelengths": 3.66, "electronic_permittivity": 13.4, "refractive_index_at_589_nm": 3.22, "refractive_index_at_589_nm_by_polarisation": {"along a": 2.95, "along b": 2.49, "along c": 4.36}, "birefringence_at_long_wavelengths": 0.873, "birefringence_at_589_nm": 1.868, "abbe_number": null, "onset_of_direct_absorption_at_1_per_μm_eV": 1.09, "onset_above_band_gap_eV": 0.21, "onset_of_direct_absorption_at_10_per_μm_eV": 1.38, "direct_absorption_at_589_nm_per_μm": 66, "efficiency_of_an_ideal_solar_cell_0.5_μm_thick_by_direct_absorption_percent": 23.8}, "ground_state": {"method": "r²SCAN", "program": "dft", "energy_above_hull_meV_per_atom": 123, "magnetic_order": "none"}, "notes_on_the_results": {"notes": ["Every transition is moved up by 0.74 eV, which makes the least direct gap 1.09 eV, as in HSE06. The band gap in HSE06 is 0.87 eV, and without phonons nothing is absorbed between the two.", "The transition across r²SCAN's least direct gap, at a point near k = (0.38, 0.43, 0), is weak: its Kane energy 2|p|²/m is 0.08 eV, as a mean over polarisations (0.04 along a, 0.21 along b and 0.00 along c). No transition at that point up to 3.0 eV higher has a mean Kane energy of 1 eV.", "The polarisations' onsets lie close together: their spread, from where one reaches 1 per μm to where all do, is 0.08 eV.", "Up to 8 eV, the mean ε₂, smoothed by 0.1 eV, has peaks of 24 at 1.7 eV and 6.8 at 5.7 eV.", "Light of 589 nm lies above the direct gap, so the index there is the real part of a complex one, which we haven't tested and which can change fast with the wavelength. The mean index doesn't rise from 656 nm to 486, where it is 3.64 and 1.35, so it has no Abbe number.", "Sunlight (AM1.5G) offers 52.1 mA/cm² above the band gap of 0.87 eV, of which a film 500 nm thick on a mirror, with no reflection at its front, absorbs 44.4 by direct transitions. With only the radiative loss of a perfect absorber with that gap, a film's efficiency would be 23.8%. That is as uncertain as the absorption near the edge.", "The shift exceeds the gap that it corrects, so the strength of the absorption near the edge is uncertain.", "Spin–orbit coupling, which is left out, narrows the band gap by 0.08 eV, but hardly changes the least direct one."]}, "run_times": {"this_property": ["HSE06 single point with band energies (14 atoms, 108 k-points, bands at 6 k-points): 44 s on 16 vCPUs (Intel Xeon).", "HSE06 single point (14 atoms, 108 k-points): 24 s on 16 vCPUs (Intel Xeon).", "r²SCAN single point with independent-particle optics (14 atoms, 192 k-points, 48-point k-mesh for the optics, 130 bands, k·p interpolation between the k-points): 96 s on 4 vCPUs (Intel Xeon).", "r²SCAN single point with independent-particle optics (14 atoms, 192 k-points, 1 k-point for the optics, 37 empty bands): 38 s on 4 vCPUs (Intel Xeon).", "Together these used 27 vCPU-minutes."]}}